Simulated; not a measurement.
{"formula": "Rh2Sn", "space_group": "Pnma", "property": "a calculation that gave no result", "of": {"calculation": "the phonons' Boltzmann equation", "settings": {"functional": "r2SCAN", "temperature": 300, "grain": 100}}, "method": {"name": "the phonons' Boltzmann equation, for the crystal as relaxed in r²SCAN", "program": "dft"}, "caution": "The crystal's structure or ground state is in some doubt; see the notes after the results.", "structure": {"cell": {"a": 5.544, "b": 4.235, "c": 8.04}, "sites": [["Rh", "4c", 0.0463, 0.25, 0.2245], ["Rh", "4c", 0.1689, 0.25, 0.5694], ["Sn", "4c", 0.1907, 0.25, 0.8988]], "relaxed_in": "r²SCAN", "starting_structure": "a measured one from the Crystallography Open Database"}, "ground_state": {"method": "r²SCAN", "program": "dft", "energy_above_hull_meV_per_atom": 0, "magnetic_order": "ferromagnetic", "kind_of_order_is_decided_in_this_method": false}, "notes_on_the_results": {"notes": ["The conductivity isn't settled, since in 2 of the first 2 pairs of displaced supercells the electrons settled with other magnetic moments than the crystal's at rest. The supercells have other k-points and another smearing than the ground state, which can change a metal's moments too.", "The remaining notes are on the crystal's structure and ground state.", "The magnetic order is undecided, since the lowest states are too close to rank with confidence. DFT often gives a metal weak moments that the real one lacks, so this one's may not be real."]}, "run_times": {"this_calculation": ["Drawing of randomly displaced supercells: 2 s on 4 vCPUs (AMD EPYC).", "r²SCAN single point, 4 runs (spin-polarised): from 74 s (36 atoms, 36 k-points) to 2.8 min (60 atoms, 3×3×3 k-mesh) on 16 vCPUs (AMD EPYC), summing to 8.2 min.", "Together these used 2.2 vCPU-hours."]}}